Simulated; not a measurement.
{"fragment": "Al(CH3CH(CH2)CH3)3Cl", "formula": "AlC12H27Cl", "abbreviations": {"CH3CH(CH2)CH3": "isobutyl, C4H9"}, "face": "Al₃Ti(110)", "about": "Part of a network of reactions for the thermal atomic layer deposition of Al3Ti on itself. The slab was cut from the crystal at rev-vdW-DF2's lattice (a = 3.833, c = 8.610 Å), and is 8.1 Å thick, with its lowest 57% of atoms held and Al outermost. In rev-vdW-DF2 it had the lowest surface energy of 23 endings of 9 low-index faces that aren't polar, each in its smallest cell, at chemical potentials midway between those of the film's equilibria with its two neighbouring solids. In rev-vdW-DF2's tests of this slab with Cl, CO and an adatom, a finer k-mesh than the energies' moved an energy of adsorption by up to 0.03 eV (1.9%), a wider cell (where the site was the same) by 0.007 eV (0.5%), and more held layers by 0.07 eV (4.5%), where the percentages are of those energies' mean size.", "method": "Plane-wave PAW DFT. rev-vdW-DF2 made the structures and vibrations, from starts that learned potentials proposed, and r²SCAN+rVV10, optB88-vdW and RPBE are single points on those structures. optB88-vdW is close kin to rev-vdW-DF2, so their agreement shows little, and RPBE has no dispersion, so it binds large fragments too weakly. A star marks what is adsorbed. Each fragment is alone in its cell on a clean face, where a film that grows is crowded and rough. Energies are electronic, with no zero-point energy unless they say so. The slab is Al88Ti24, with its lowest 64 atoms held, in a cell of 1.87 nm² by 27.5 Å, with a dipole correction. Its k-mesh is 2×2 shifted for structures and 2×2 shifted for energies, which are extrapolated from a Gaussian smearing of 0.2 eV. Each energy had a search for lower electronic states. rev-vdW-DF2's also tested for a magnet, and the other methods have spin only where it found one. Free molecules and solids were relaxed in rev-vdW-DF2 too, in cells and meshes of their own, and each method has one cutoff for them and the slab. Atoms count as bonded within 1.22 times the sum of their covalent radii plus 0.1 Å, and hollows of different stacking aren't told apart. Wavenumbers are with the slab held still, so by the reduced mass the stretch of a bond to one of its atoms is too low, by up to about half where that atom is much the lighter.", "search": "The learned potential PET-MAD relaxed 112 starts, which were made by docking it at random sites. It then tried 96 changes to the lowest. Another learned potential relaxed 144 more starts. DFT relaxed 4 of the proposed structures.", "known_errors": ["Against 9 binding energies of H, O and small molecules on Ru, Rh and Ir, derived from measurements, the mean absolute error was 0.33 eV (29% of the mean size) in rev-vdW-DF2, 0.49 (43%) in r²SCAN+rVV10, 0.33 (29%) in optB88-vdW and 0.29 (25%) in RPBE. In rev-vdW-DF2, all of them were too strong. RPBE's error is mostly that of NH₃ and two alkanes, which it binds too weakly or not at all. In rev-vdW-DF2, 7 differences between them of over 0.2 eV (0.61 on average) were 25% off, and 100% had the right sign. So rev-vdW-DF2 missed our pass mark (0.2 eV and 25%, with differences under 50% off and 85% right in sign). Trends between faces are barely tested. No measured case had a halogen, a precursor or a large ligand, or was on Mo or a compound.", "In all 26 whole reactions that were checked against tabulated enthalpies (of metal halides, carbonyls and RuO₄), all four methods put the way from the gaseous precursor to the film too far uphill, by a mean 1.6 to 1.9 eV a molecule (47% to 57% of the mean size). Their spread doesn't show this error, and how it's shared among the steps is unknown.", "A random 75 early fragments were searched again, about three times as hard and from another seed. In rev-vdW-DF2 that found a state over 0.1 eV lower (3% of a mean formation energy) in 6 of them, by at most 0.8 eV. The larger ones among them had had about 50 to 65 starts on PET-MAD, where later ones have 112."], "first_starts_that_became_something_else_on_PET-MAD": {"Al(CH3CH(CH2)CH3)3* + Cl*": 7, "Al(CH3CH(CH2)CH3)2Cl* + CH3CH(CH2)CH3*": 4, "Al(CH3CH(CH2)CH3)Cl* + 2 CH3CH(CH2)CH3*": 3, "Al(CH3CH(CH2)CH3)2* + CH3CH(CH2)CH3* + Cl*": 2, "others": 2}, "formation_energy_eV": {"reaction": "Al(solid) + 12 CH4(g) + HCl(g) → Al(CH3CH(CH2)CH3)3Cl* + 11 H2(g)", "rev-vdW-DF2": 5.19, "r²SCAN+rVV10": 6.11, "optB88-vdW": 4.67, "RPBE": 8.8, "range": "4.13 eV, 67% of their mean size (1.44 eV without RPBE)", "signs": "agree"}, "in_rev-vdW-DF2": {"bonded": "Cl to 1 Al", "bonds_to_the_slab_Å": {"Cl41–Al(s)": [2.36]}, "own_bonds_Å": {"Al1–C2": 2.04, "C2–C5": 1.52, "C5–C7": 1.53, "C5–C11": 1.53, "Al1–C15": 1.99, "C15–C18": 1.54, "C18–C20": 1.53, "C18–C24": 1.53, "Al1–C28": 1.99, "C28–C31": 1.55, "C31–C33": 1.53, "C31–C37": 1.53, "Al1–Cl41": 2.41}, "bader_charge_e": -0.97, "bader_charges_e": {"Al1": 2.27, "C2": -0.65, "C5": 0.08, "C7": 0.02, "C11": 0.02, "C15": -0.66, "C18": 0.09, "C20": 0.03, "C24": 0.01, "C28": -0.66, "C31": 0.08, "C33": 0.01, "C37": 0.02, "Cl41": -0.87}, "work_function_eV": {"clean": 4.31, "with_it": 4.53}, "largest_move_of_a_slab_atom_Å": 0.14, "poses_and_their_eV_above_it_on_the_structures_mesh": [["Cl to 1 Al", 0.0], ["Cl to 1 Al", 0.06], ["Cl to 1 Al", 0.1]], "structure_Å": "Al1 0.00 0.00 4.06; C2 -1.24 0.80 2.65; H3 -1.66 -0.12 2.17; H4 -0.46 1.27 2.00; C5 -2.33 1.80 3.01; H6 -2.92 2.06 2.08; C7 -3.37 1.20 3.97; H8 -3.82 0.29 3.54; H9 -2.91 0.94 4.93; H10 -4.18 1.92 4.16; C11 -1.76 3.12 3.52; H12 -2.56 3.86 3.66; H13 -1.25 2.98 4.49; H14 -1.03 3.54 2.81; C15 -0.75 -1.41 5.24; H16 0.09 -2.08 5.53; H17 -1.03 -0.89 6.19; C18 -1.93 -2.27 4.78; H19 -2.77 -1.60 4.50; C20 -2.44 -3.18 5.91; H21 -1.65 -3.88 6.22; H22 -2.72 -2.59 6.80; H23 -3.31 -3.77 5.60; C24 -1.59 -3.12 3.55; H25 -0.72 -3.77 3.75; H26 -1.33 -2.49 2.68; H27 -2.44 -3.76 3.27; C28 1.25 1.35 4.81; H29 1.97 0.88 5.50; H30 0.61 1.98 5.46; C31 2.00 2.26 3.81; H32 1.44 2.31 2.85; C33 3.38 1.68 3.48; H34 3.32 0.66 3.07; H35 4.00 1.63 4.40; H36 3.92 2.32 2.76; C37 2.15 3.70 4.31; H38 1.17 4.15 4.51; H39 2.72 3.72 5.25; H40 2.67 4.33 3.57; Cl41 1.33 -1.25 2.48; Al(s) 1.03 -1.10 0.14"}, "run_times": ["a search for a fragment's poses with the learned potential PET-MAD (153 atoms): 1,207 s on 16 vCPUs (AMD EPYC).", "relaxations with a learned potential, and not DFT (153 atoms): 42 s on one shared H100.", "rev-vdW-DF2 relaxation of a slab, 5 runs (112 to 153 atoms): 39 to 792 s each on 16 vCPUs (AMD EPYC, Intel Xeon).", "rev-vdW-DF2 single point on a slab, with a search for lower electronic states, 3 runs (112 to 153 atoms): 21 to 365 s each on 16 vCPUs (AMD EPYC, Intel Xeon).", "r²SCAN+rVV10 single point on a slab, with a search for lower electronic states, 2 runs (112 to 153 atoms): 121 to 213 s each on 16 vCPUs (AMD EPYC, Intel Xeon).", "optB88-vdW single point on a slab, with a search for lower electronic states, 2 runs (112 to 153 atoms): 41 to 101 s each on 16 vCPUs (AMD EPYC, Intel Xeon).", "RPBE single point on a slab, with a search for lower electronic states, 2 runs (112 to 153 atoms): 27 to 37 s each on 16 vCPUs (AMD EPYC).", "rev-vdW-DF2 force constants of an adsorbate by finite differences in the DFT code, 7 runs (153 atoms): 790 to 3,818 s each on 16 vCPUs (AMD EPYC, Intel Xeon)."]}